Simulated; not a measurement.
{"formula": "SrMg2Bi2", "space_group": "P-3m1", "property": "point defect", "of": {"defect": "La on Sr's site"}, "method": {"name": "HSE06 supercell at one k-point, with the atoms held where r²SCAN+rVV10 left them after a search in PBEsol, and corrected for its size", "program": "VASP 6.6.1, with our DFT code for the band gap and the permittivities, and pydefect 0.10.1 for the correction"}, "notes": ["Charges from +1 to −1 were calculated, in a supercell of 50 atoms whose images lie 11.5 Å apart. There, at one mean-value k-point, away from Γ, VASP relaxed ten defect structures with PBEsol, and then, with r²SCAN+rVV10, the best at each charge that the defect held. A relaxation stops, often at its first step in the second functional, once it is predicted to gain under 4 meV more in the first or 8 meV in the second, and that gain is counted. One that runs out of steps may have up to 50 meV left. The size correction (after Kumagai and Oba) uses a static permittivity of 15.0 to 16.3 by axis.", "Only the nearest neighbours are listed, so longer bonds may be left out.", "The remaining notes are on the crystal's structure and ground state.", "The ground state's two gaps alone don't show whether spin–orbit coupling has inverted the bands.", "Without spin–orbit coupling, the gap in r²SCAN+rVV10 of a compound of Pb, Bi or Po can be far wider than the real one, as it is in PbTe and Bi₂Te₃.", "With spin–orbit coupling a gap in r²SCAN+rVV10 is usually too narrow, unless the bands are inverted, so it needn't be nearer the real one than the gap without."], "caution": "Some of these results are doubtful; see the notes after them.", "structure": {"cell": {"a": 4.798, "c": 7.936}, "sites": [["Sr", "1a", 0, 0, 0], ["Mg", "2d", "1/3", "2/3", 0.3742], ["Bi", "2d", "1/3", "2/3", 0.7467]], "relaxed_in": "r²SCAN+rVV10", "starting_structure": "a calculated one from the Materials Project"}, "values": {"host_band_gap_eV": 1.13, "stable_charges": [1, 0], "transition_levels": [{"charges": "+1/0", "above_valence_band_eV": null, "below_conduction_band_eV": null}]}, "ground_state": {"method": "r²SCAN+rVV10", "program": "our DFT code", "energy_above_hull_meV_per_atom": 0, "magnetic_order": "none"}, "notes_on_the_results": {"notes": ["VASP then ran HSE06 on two of the defect's structures and on the perfect cell, with the atoms held. Those are the states that were stable in r²SCAN or might become so, with any other spin that lay lowest in PBEsol but that neither of the two could hold, and the hybrid hasn't tested any other charge. The valence-band top is the perfect cell's highest level, moved by r²SCAN's step from its k-point to the true top, and the gap of 1.1 eV is HSE06's by our DFT code. These values leave out spin–orbit coupling, which narrows the ground state's gap by 0.57 eV.", "A carrier is widely spread in the hybrid. In so small a cell its exchange with itself and the size correction then make its level too deep, so that isn't settled.", "As the Fermi level rises through the gap, the defect's charge goes from +1 to 0. (+1/0) isn't settled, and came out 1.10 eV above the valence-band top and 0.02 eV below the conduction-band bottom. No negative state was found to be stable in the gap.", "Counting from the valence-band top, the study from r²SCAN+rVV10's energies, in the same gap, has (+1/0) shallow, under 0.01 eV from the conduction-band bottom by a hydrogen-like model.", "At a charge of +1, it has 6 Bi at 3.36 Å and 6 Mg at 4.07 Å, where Sr had 6 Bi at 3.42 Å and 6 Mg at 4.06 Å. At a charge of 0, with one unpaired electron and 36% of the atoms' spin on one La, it has 6 Bi at 3.37 Å and 6 Mg at 4.06 Å, where Sr had 6 Bi at 3.42 Å and 6 Mg at 4.06 Å.", "At a charge of 0 a carrier has a wide orbital, which in so small a cell gains up to 0.08 eV too much by exchange with itself, so it may be bound that much less.", "Where La has a partly filled d or f shell, its levels are less sure, since its structures and spins come from semilocal functionals, and a hybrid too can misplace such a shell. At a charge of −1 the extra electrons spread widely from each of the search's usual starting structures that settled in PBEsol, whose conduction band lies too low. So four distorted starting structures were relaxed again at a k-point where that band lies 0.35 eV higher. None gave a settled structure with those electrons localised in the gap. A DX centre isn't ruled out."], "on_the_method": {"known_error": "Twenty donors' levels were 0.13 eV from measured ones on average, but the eight deeper than 0.1 eV were 0.3 off and the worst 1.2."}}, "run_times": {"this_property": ["Our DFT code, r²SCAN single point, 2 runs (5 atoms): 4 s (75 k-points) and 8 s (288 k-points) on 4 vCPUs (AMD EPYC).", "Our DFT code, r²SCAN single point with band energies, 2 runs (5 atoms, 75 k-points): 6 s (bands at 19 k-points) and 8 s (bands at 68 k-points) on 4 vCPUs (AMD EPYC).", "Our DFT code, HSE06 single point with band energies (5 atoms, 144 k-points, bands at 1 k-point): 36 s on 16 vCPUs (AMD EPYC).", "Our DFT code, r²SCAN single point with band energies (5 atoms, 144 k-points, bands at 4 k-points): 7 s on 4 vCPUs (AMD EPYC).", "Our DFT code, r²SCAN DFPT Γ-point phonons, permittivity and Born charges with their ground state (5 atoms, 196 k-points, 847-point k-mesh for the density and further k-points of its own for the field's response): 48 s on 16 vCPUs (AMD EPYC).", "pydefect, finite-size charge corrections, 10 runs: 2 to 3 s each on 4 vCPUs (AMD EPYC), summing to 21 s.", "Its runs, timed or not, include those on the perfect crystal, and the semilocal search for the defect's structures."]}}